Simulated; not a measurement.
{"formula": "Ba3Au4Bi4", "space_group": "Immm", "property": "relaxed structure and formation energy", "method": {"name": "r²SCAN+rVV10", "program": "dft"}, "notes": ["A learned potential took the relaxation's first steps, and DFT finished it. No distortion of lower symmetry was looked for, except any that an order of spins or orbitals brings, so the crystal may be unstable against one.", "The values with spin–orbit coupling rest on a further run, with no atom moved. All the others leave it out. In our tests on four compounds of Pb, formation energies lay 0.12 eV per atom below measured enthalpies on average without the coupling, and 0.03 below with it.", "The hull is built from a list of measured and predicted phases of these elements, in the same method. Most of those were relaxed by a learned potential and then loosely by DFT, which in a few left the potential's cell as it was.", "In our tests the cohesive energies of 22 transition metals missed by 0.4 eV per atom on average, and a compound carries its elements' errors in proportion.", "Without spin–orbit coupling, which lowers free atoms of Tl, Pb, Bi and Po, the cohesive energy is too high.", "The states at the Fermi level are averaged over about 0.1 eV.", "A label such as Ba1 counts that element's sites, in the structure's order.", "The formation energy is relative to bcc Ba, fcc Au and rhombohedral Bi.", "Our list of phases has no other structure of this formula, so none was compared."], "values": {"formation_energy_eV_per_atom": -0.687, "energy_above_hull_meV_per_atom": 73, "cohesive_energy_eV_per_atom": 3.61, "band_gap_eV": 0.0, "states_at_fermi_level_per_eV_per_atom": 0.22, "unenhanced_sommerfeld_coefficient_mJ_per_K2_per_mol_of_atoms": 0.52, "density_g_per_cm3": 9.87, "volume_Å3_per_atom": 31.15, "magnetic_order": "none", "formation_energy_with_spin_orbit_eV_per_atom": -0.658, "band_gap_with_spin_orbit_eV": 0.0, "states_at_fermi_level_with_spin_orbit_per_eV_per_atom": 0.28, "dimensions_of_bonding": 3, "is_polar": false, "nearest_neighbours_Å": {"Au–Bi": 2.78, "Ba–Au": 3.57}, "neighbours": {"Ba1": "4 Au at 3.69 Å and 8 Bi at 3.81 Å", "Ba2": "8 Au (2 at 3.57, 2 at 3.71 and 4 at 3.84 Å) and 6 Bi (4 at 3.68 and 2 at 3.74 Å) [1 more Bi at 4.19 Å]", "Au1": "4 Bi (2 at 2.87 and 2 at 2.91 Å), 4 Au at 3.49 Å and 4 Ba (2 at 3.57 and 2 at 3.71 Å)", "Au2": "3 Bi at 2.78 Å and 6 Ba (2 at 3.69 and 4 at 3.84 Å)", "Bi1": "2 Au at 2.78 Å (127° apart), 1 Bi at 3.07 Å and 6 Ba (2 at 3.74 and 4 at 3.81 Å)", "Bi2": "5 Au (1 at 2.78, 2 at 2.87 and 2 at 2.91 Å) and 4 Ba at 3.68 Å [1 more Ba at 4.19 Å]"}, "lowest_mixture_of_other_formulas": [{"formula": "BaAuBi", "space_group": "P6_3/mmc", "share_of_atoms": 0.545, "formation_energy_eV_per_atom": -0.918}, {"formula": "BaAu2Bi2", "space_group": "P2_1/m", "share_of_atoms": 0.455, "formation_energy_eV_per_atom": -0.57, "structure_is_by_analogy": true}], "energy_above_that_mixture_meV_per_atom": 73}, "structure": {"cell": {"a": 4.879, "b": 4.978, "c": 28.219}, "sites": [["Ba", "2a", 0, 0, 0], ["Ba", "4j", 0.5, 0, 0.345], ["Au", "4i", 0, 0, 0.2527], ["Au", "4j", 0.5, 0, 0.0982], ["Bi", "4i", 0, 0, 0.4456], ["Bi", "4j", 0.5, 0, 0.1966]], "relaxed_in": "r²SCAN+rVV10", "before_relaxation": {"source": "a calculated one from the Alexandria database", "space_group": "Immm", "cell": {"a": 4.98, "b": 5.095, "c": 28.501}, "sites": [["Ba", "2a", 0, 0, 0], ["Ba", "4j", 0.5, 0, 0.344], ["Au", "4i", 0, 0, 0.2533], ["Au", "4j", 0.5, 0, 0.0977], ["Bi", "4i", 0, 0, 0.4455], ["Bi", "4j", 0.5, 0, 0.1968]]}}, "notes_on_the_results": {"notes": ["No lower state came from starting with parallel spins.", "It has no gap, as the valence and conduction bands overlap, by at least 0.57 eV.", "With spin–orbit coupling it has no gap, as the valence and conduction bands overlap by at least 0.48 eV. Without it there is none, as they overlap by at least 0.57 eV. The two overlaps come from different k-points, so a change in them needn't all be the coupling's."], "on_the_method": {"known_error": "On compounds with a large volume per atom in our tests, it missed measured formation enthalpies by 0.06 eV per atom and volumes by 1.7% on average. Its competing phases and elements may have used any of our builds. Put on one zero, their energies agreed within 0.13 meV per atom in nine of ten, but about one magnetic run in fifty ended in another state."}}, "run_times": {"relaxation_and_ground_state": ["The learned potential PET-MAD, first guess at the structure, which DFT may not use (11 atoms): 10 s on 4 vCPUs (Intel Xeon).", "r²SCAN+rVV10 single point, 2 runs (11 atoms): 11 s (25 k-points, spin-polarised) and 14 s (96 k-points, light settings) on 4 vCPUs (AMD EPYC).", "r²SCAN+rVV10 single point, 3 runs (11 atoms): from 8 s (96 k-points, spin-polarised, light settings) to 10 s (256 k-points) on 16 vCPUs (AMD EPYC), summing to 27 s.", "r²SCAN+rVV10 relaxation, 2 runs (11 atoms): 8 s (120 k-points, 6 steps) and 25 s (256 k-points, 5 steps) on 16 vCPUs.", "r²SCAN+rVV10 single point with band energies, 4 runs (11 atoms, 128 k-points): from 7 s (bands at 11 k-points) to 31 s (bands at 400 k-points) on 16 vCPUs (AMD EPYC), summing to 70 s.", "r²SCAN+rVV10 single point with density of states (11 atoms, 49 k-points, 392-point k-mesh for the density of states): 12 s on 16 vCPUs (Intel Xeon).", "r²SCAN+rVV10+SOC single point with density of states (11 atoms, 49 k-points, 392-point k-mesh for the density of states): 36 s on 16 vCPUs (AMD EPYC).", "r²SCAN+rVV10+SOC single point with band energies (11 atoms, 49 k-points, bands at 13 k-points): 15 s on 16 vCPUs (AMD EPYC).", "Together these used 54 vCPU-minutes."]}}